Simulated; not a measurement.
{"material": "amorphous SiO₂/largely crystalline HfO₂ with an oxide layer of 50% Dy and 50% Ti", "family": "dipole layers between amorphous silica and largely crystalline hafnia", "design": {"dopant": "Dy", "codopant": "Ti", "share": 50}, "added_cations_1e14_per_cm2": {"Dy": 3.63, "Ti": 3.63}, "method": "Learned potentials made this structure. NEP89 quenched the two films, and PET-MAD relaxed them, and then, with every mass set to 25 u, melted the middle of the stack at 5000 K, held it at 3200 K for 4.5 ps, cooled it to 1400 K in 9 ps and then to 100 K, and relaxed it. r²SCAN in our DFT code at 500 eV (PAW, Γ point, dipole correction) then relaxed it for up to 12 steps, towards 0.12 eV/Å. Atoms tagged 0 stayed where the potentials put them, and those tagged 2 moved as one body. The undoped stacks' and crystalline oxides' values were calculated beforehand in our DFT code, with the same PAW files. A threshold shift is the vacuum step of a blank, which is the same stack with a layer of HfO₂, less this stack's. The learned potential is poor for open 4f shells, so it melted Y in place of Dy, and only the DFT relaxation tells the two apart. There Dy is trivalent, with its 4f electrons held in the core, so their levels are left out of the gap.", "check_against_measurements": "This method missed its check: for six elements, differences between mean shifts were 0.32 V off, where 0.25 was allowed and predicting no change gives 0.44. That supports a large change's direction, and not its size. The other quantities are unchecked. Measured with Dy alone, in other stacks: about −0.25 V from a 1 nm cap, of which an unknown share reached the interface (Van Elshocht et al., Journal of Vacuum Science and Technology B 27, 209, 2009). Measured with Ti alone, in other stacks: about +0.25 V for 1 nm of its oxide (Maeng et al., Applied Physics Letters 96, 082905, 2010).", "limits": "There is no silicon channel, gate metal or fixed charge, and the layer was put at the interface by hand. The potentials have no explicit long-range electrostatics. PET-MAD's energies favour large dipoles more than r²SCAN's do, so it probably exaggerates differences between layers. The slab's free faces can set its gap. The melt's height is fixed by an assumed volume for each oxide, which the added thickness mostly repeats.", "note": "This is one small glass. Its step scatters from glass to glass by 0.6 to 1.2 V, depending on the layer, so only the mean of many is a prediction. A state's shares are as our DFT code divides it among the atoms, and another division would give other shares.", "caution": "Some of these results are doubtful; see the notes after them.", "zero_of_the_shifts": "The blank only adds HfO₂ to HfO₂, which should shift nothing, yet its vacuum step lies 0.26 ± 0.05 V from that of the stack with no layer, for an unknown cause. So the zero of these shifts is unsure by about that much, and those from the blank were mostly more negative than the measured ones. This layer's mean shift is negative from the blank and positive from the stack with no layer, so the calculation doesn't show which way it moves a threshold.", "threshold_shift_of_all_cells_V": {"mean": -0.219, "standard_error": 0.068, "cells": 127, "mean_from_the_stack_with_no_layer": 0.053}, "r2SCAN": {"vacuum_step_hafnia_less_silica_eV": -1.783, "slab_gap_eV": 3.689, "highest_filled_state_shares": {"Si": 0.01, "O": 0.95, "Hf": 0.0, "Dy": 0.02, "Ti": 0.01}, "lowest_empty_state_shares": {"Si": 0.01, "O": 0.22, "Hf": 0.04, "Dy": 0.01, "Ti": 0.73}, "threshold_shift_V": 0.391, "largest_force_left_eV_per_angstrom": 0.501, "dopants": {"Dy": {"effective_coordination_number": 5.05, "oxygen_bond_angstrom": 2.238, "share_of_its_oxygens_on_Si": 0.24, "share_of_its_oxygens_on_Hf": 0.53}, "Ti": {"effective_coordination_number": 4.02, "oxygen_bond_angstrom": 1.844, "share_of_its_oxygens_on_Si": 0.21, "share_of_its_oxygens_on_Hf": 0.57}}, "Si_O_Si_bridges": 45, "oxygens_on_one_Si": 6, "O_O_bonds": 0}, "structure_from_the_learned_potentials": {"cell_angstrom": [10.5, 10.5, 29.0], "elements": "Si O O O O O O O O O Si Si O Si O O O O O Si O O Si Si Si O O Si O O O O O Si Si Si Si O O O Si O Si O O Si O Si O O O O O O O Si Si O O Si O Si Si O O Si O O O O O Si Hf Hf O Hf Hf O O O Hf O Hf O O O O O O O O O O O Hf Hf O O O O O O O O O O O Hf O O O Hf O Hf Hf O Hf O O Hf O Hf Hf O O Hf O O Hf O O Hf Hf O Hf O O O Hf O Hf O O Hf Dy Ti Dy Dy O Dy O O O Ti O Ti O O O O O O O Ti O O", "tags": "0100100000001111101000011001101000111101010101101010101100100110000111101112121222122222222111221122211212211212121112121222111221112121111212211111111111111111111111", "positions_angstrom": [[1.001, 0.464, 6.231], [0.544, 9.336, 10.163], [0.733, 9.462, 5.604], [10.414, 1.648, 5.889], [2.716, 8.506, 11.448], [9.079, 9.995, 8.568], [3.467, 5.588, 7.443], [7.79, 6.24, 5.243], [2.524, 7.428, 5.618], [0.857, 7.606, 7.556], [3.625, 1.691, 6.694], [9.263, 5.832, 5.825], [6.802, 4.462, 16.184], [4.092, 9.385, 11.535], [5.539, 4.58, 10.41], [7.483, 3.959, 12.13], [7.124, 6.489, 11.586], [1.061, 4.887, 7.792], [1.523, 1.857, 12.214], [0.24, 6.236, 8.185], [2.949, 3.075, 7.181], [9.174, 3.035, 7.922], [0.988, 7.881, 5.953], [7.008, 4.981, 10.974], [3.224, 4.559, 12.968], [4.939, 6.402, 5.295], [7.831, 2.153, 5.865], [0.287, 2.384, 11.382], [0.446, 6.232, 9.767], [4.55, 7.909, 7.375], [4.835, 2.037, 9.978], [6.599, 3.22, 7.922], [0.977, 0.293, 7.837], [2.572, 4.368, 8.055], [7.89, 2.395, 11.818], [0.049, 0.052, 9.171], [0.79, 5.618, 11.241], [7.413, 8.962, 10.431], [10.41, 6.859, 5.233], [5.304, 8.335, 12.062], [3.802, 6.824, 6.41], [7.795, 2.32, 10.161], [9.294, 2.764, 6.299], [7.971, 4.828, 9.65], [5.089, 1.95, 6.027], [6.4, 7.8, 10.959], [3.064, 4.042, 9.572], [7.906, 3.385, 8.9], [2.194, 5.37, 11.999], [3.947, 0.714, 7.928], [4.054, 0.115, 12.511], [9.305, 6.053, 7.45], [0.11, 1.472, 9.989], [6.349, 5.993, 7.405], [0.442, 7.133, 11.948], [4.337, 3.496, 10.467], [7.565, 9.588, 8.899], [6.233, 4.165, 5.468], [0.48, 0.468, 15.305], [6.339, 5.727, 5.798], [6.504, 0.295, 8.673], [4.975, 0.636, 9.168], [1.089, 8.592, 11.514], [2.498, 0.951, 5.783], [7.126, 8.416, 7.88], [6.422, 2.822, 6.335], [9.533, 4.225, 5.573], [0.196, 4.069, 11.158], [5.598, 7.226, 9.675], [4.164, 5.63, 13.69], [4.522, 9.862, 10.05], [5.906, 7.376, 8.11], [1.826, 3.133, 19.605], [8.468, 3.162, 19.64], [10.206, 8.383, 15.243], [8.682, 7.143, 23.338], [5.141, 8.547, 19.661], [1.678, 8.398, 21.754], [3.334, 9.616, 20.17], [1.682, 0.423, 21.949], [3.431, 9.81, 22.238], [5.181, 8.398, 21.756], [7.053, 5.873, 17.631], [10.434, 5.994, 23.762], [3.431, 3.187, 23.709], [8.681, 5.671, 21.952], [10.431, 8.433, 23.711], [5.18, 3.147, 21.753], [6.927, 3.186, 23.708], [6.931, 8.436, 23.714], [3.432, 0.747, 23.762], [3.538, 1.923, 19.521], [3.438, 4.381, 20.073], [2.077, 9.649, 17.901], [3.432, 4.558, 22.238], [10.431, 9.808, 22.24], [3.692, 4.207, 16.478], [1.667, 4.594, 18.18], [10.432, 3.185, 23.707], [6.93, 0.746, 23.767], [1.682, 3.148, 21.753], [6.965, 9.663, 20.095], [1.326, 1.833, 18.137], [3.432, 5.996, 23.765], [3.634, 7.226, 19.357], [8.68, 8.398, 21.756], [5.183, 0.422, 21.948], [10.106, 1.832, 16.611], [3.939, 3.444, 12.027], [5.18, 5.672, 21.949], [10.448, 9.465, 20.064], [6.931, 9.808, 22.242], [2.493, 3.586, 14.116], [1.683, 7.143, 23.336], [5.231, 3.28, 19.594], [6.93, 4.392, 20.146], [6.95, 0.5, 18.285], [8.68, 0.422, 21.953], [8.786, 1.782, 18.155], [5.182, 1.893, 23.336], [6.724, 7.292, 19.164], [8.681, 1.894, 23.338], [5.181, 7.143, 23.338], [6.93, 5.997, 23.762], [6.881, 0.083, 16.228], [3.314, 0.713, 17.942], [5.447, 2.189, 17.735], [10.432, 0.746, 23.763], [1.682, 1.895, 23.336], [10.227, 6.905, 20.01], [8.468, 9.616, 18.05], [1.663, 8.465, 19.601], [6.93, 4.559, 22.238], [10.421, 4.027, 20.018], [10.432, 4.559, 22.237], [6.494, 7.202, 16.136], [6.831, 1.9, 19.804], [3.447, 6.903, 16.379], [8.673, 8.31, 19.567], [1.684, 5.673, 21.946], [10.37, 5.704, 18.516], [3.427, 8.437, 23.708], [8.68, 3.148, 21.754], [3.342, 5.783, 17.996], [8.089, 8.656, 16.141], [5.442, 3.373, 16.262], [1.78, 8.378, 16.157], [4.669, 7.441, 14.668], [0.759, 9.609, 12.772], [2.56, 0.753, 13.759], [3.178, 9.089, 14.739], [8.649, 4.588, 18.19], [5.702, 2.219, 14.945], [7.207, 1.135, 14.626], [0.46, 3.481, 16.069], [10.077, 9.814, 14.167], [2.993, 1.561, 16.05], [9.427, 2.08, 12.228], [8.613, 1.989, 15.291], [7.046, 1.399, 12.745], [5.258, 4.962, 18.272], [8.91, 7.042, 17.716], [1.359, 7.097, 18.012], [2.272, 3.27, 15.867], [5.057, 10.027, 18.232], [8.292, 9.892, 14.179]]}, "structure_after_r2SCAN": {"cell_angstrom": [10.5, 10.5, 29.0], "elements": "Si O O O O O O O O O Si Si O Si O O O O O Si O O Si Si Si O O Si O O O O O Si Si Si Si O O O Si O Si O O Si O Si O O O O O O O Si Si O O Si O Si Si O O Si O O O O O Si Hf Hf O Hf Hf O O O Hf O Hf O O O O O O O O O O O Hf Hf O O O O O O O O O O O Hf O O O Hf O Hf Hf O Hf O O Hf O Hf Hf O O Hf O O Hf O O Hf Hf O Hf O O O Hf O Hf O O Hf Dy Ti Dy Dy O Dy O O O Ti O Ti O O O O O O O Ti O O", "tags": "0100100000001111101000011001101000111101010101101010101100100110000111101112121222122222222111221122211212211212121112121222111221112121111212211111111111111111111111", "positions_angstrom": [[1.001, 0.464, 6.231], [0.569, 9.349, 10.156], [0.733, 9.462, 5.604], [10.414, 1.648, 5.889], [2.566, 8.762, 11.783], [9.079, 9.995, 8.568], [3.467, 5.588, 7.443], [7.79, 6.24, 5.243], [2.524, 7.428, 5.618], [0.857, 7.606, 7.556], [3.625, 1.691, 6.694], [9.263, 5.832, 5.825], [5.752, 5.038, 15.752], [4.051, 9.508, 11.631], [5.531, 4.58, 10.609], [7.729, 4.13, 12.093], [7.122, 6.571, 11.567], [1.061, 4.887, 7.792], [1.405, 1.681, 12.16], [0.24, 6.236, 8.185], [2.949, 3.075, 7.181], [9.174, 3.035, 7.922], [0.988, 7.881, 5.953], [7.044, 5.06, 10.971], [2.95, 4.527, 12.884], [4.939, 6.402, 5.295], [7.831, 2.153, 5.865], [0.176, 2.31, 11.403], [0.307, 6.19, 9.77], [4.55, 7.909, 7.375], [4.838, 2.088, 9.947], [6.599, 3.22, 7.922], [0.977, 0.293, 7.837], [2.572, 4.368, 8.055], [7.809, 2.53, 11.768], [0.042, 0.052, 9.162], [0.693, 5.625, 11.232], [7.338, 9.005, 10.445], [10.41, 6.859, 5.233], [5.142, 8.284, 12.001], [3.802, 6.824, 6.41], [7.828, 2.357, 10.14], [9.294, 2.764, 6.299], [7.905, 4.864, 9.591], [5.089, 1.95, 6.027], [6.321, 7.83, 10.951], [3.084, 4.078, 9.561], [7.906, 3.385, 8.9], [2.185, 5.494, 11.842], [3.947, 0.714, 7.928], [4.298, 0.094, 12.758], [9.305, 6.053, 7.45], [0.011, 1.472, 9.975], [6.349, 5.993, 7.405], [0.382, 7.139, 11.943], [4.316, 3.514, 10.484], [7.565, 9.588, 8.899], [6.233, 4.165, 5.468], [-0.656, 0.678, 15.149], [6.339, 5.727, 5.798], [6.504, 0.295, 8.673], [4.97, 0.67, 9.173], [0.893, 8.691, 11.62], [2.498, 0.951, 5.783], [7.126, 8.416, 7.88], [6.422, 2.822, 6.335], [9.533, 4.225, 5.573], [0.157, 4.027, 11.264], [5.56, 7.227, 9.663], [3.814, 5.427, 13.892], [4.407, 9.98, 10.134], [5.906, 7.376, 8.11], [0.627, 3.792, 19.098], [7.271, 3.816, 19.122], [9.095, 8.736, 14.771], [7.47, 7.886, 22.785], [3.978, 9.156, 19.116], [0.467, 9.14, 21.2], [2.084, 10.354, 19.585], [0.47, 1.166, 21.395], [2.219, 10.553, 21.684], [3.969, 9.141, 21.202], [5.891, 6.45, 17.249], [9.223, 6.736, 23.208], [2.219, 3.93, 23.155], [7.47, 6.414, 21.398], [9.22, 9.176, 23.157], [3.968, 3.89, 21.199], [5.716, 3.928, 23.154], [5.719, 9.179, 23.16], [2.221, 1.49, 23.209], [2.384, 2.641, 19.041], [2.203, 5.104, 19.498], [0.744, 10.155, 17.41], [2.22, 5.301, 21.684], [9.22, 10.551, 21.686], [2.51, 4.512, 16.313], [0.368, 5.154, 17.628], [9.22, 3.928, 23.153], [5.719, 1.489, 23.213], [0.47, 3.891, 21.199], [5.802, 10.376, 19.538], [0.114, 2.336, 17.796], [2.22, 6.739, 23.211], [2.429, 7.928, 18.745], [7.469, 9.141, 21.202], [3.972, 1.165, 21.394], [9.033, 2.144, 16.286], [3.701, 3.402, 11.984], [3.968, 6.415, 21.395], [9.248, 10.197, 19.536], [5.719, 10.551, 21.688], [1.923, 3.674, 13.828], [0.471, 7.886, 22.782], [4.048, 3.953, 18.982], [5.748, 5.12, 19.551], [5.792, 1.188, 17.765], [7.469, 1.164, 21.399], [7.63, 2.377, 17.76], [3.97, 2.636, 22.782], [5.556, 7.978, 18.706], [7.469, 2.637, 22.784], [3.969, 7.886, 22.784], [5.718, 6.74, 23.208], [5.686, 0.507, 15.743], [2.058, 1.114, 17.777], [4.513, 2.94, 17.183], [9.22, 1.489, 23.209], [0.471, 2.638, 22.782], [9.153, 7.648, 19.502], [7.378, 10.305, 17.493], [0.393, 9.027, 19.064], [5.718, 5.302, 21.684], [9.22, 4.757, 19.536], [9.221, 5.302, 21.683], [5.344, 7.75, 15.738], [5.616, 2.586, 19.34], [2.16, 7.193, 15.712], [7.514, 9.042, 19.035], [0.472, 6.416, 21.392], [9.188, 6.354, 18.034], [2.216, 9.18, 23.154], [7.469, 3.89, 21.2], [2.081, 6.328, 17.485], [7.012, 9.168, 15.647], [4.371, 4.033, 15.603], [0.691, 8.926, 15.6], [3.677, 7.754, 14.325], [0.143, 9.575, 12.742], [2.739, 1.17, 13.769], [2.475, 9.612, 14.62], [7.526, 5.204, 17.657], [4.593, 2.598, 14.463], [6.195, 1.508, 14.209], [-0.544, 3.658, 15.478], [9.156, 10.224, 13.737], [1.976, 1.831, 15.839], [9.268, 1.933, 12.247], [7.498, 2.379, 15.003], [6.538, 1.834, 12.387], [4.06, 5.725, 17.773], [7.721, 7.697, 17.317], [0.201, 7.646, 17.455], [1.256, 3.492, 15.52], [3.893, 10.667, 17.752], [7.349, 10.34, 13.775]]}, "notes_on_the_results": {"known_limit": "Where our DFT code holds a lanthanide's 4f shell in the core, it uses pslibrary's PAW files with an added f projector. That projector was set by agreement with VASP, so a repeat in VASP isn't wholly independent. "}, "run_times": ["melt and quench of 2 cells with the learned potential PET-MAD, 64 runs (166 atoms): 2,446 to 5,198 s each on 4 vCPUs (AMD EPYC, Intel Xeon).", "r²SCAN relaxation in our DFT code, 127 runs (166 atoms): 114 to 1,018 s each on 16 vCPUs (AMD EPYC, Intel Xeon).", "HSE06 single point in our DFT code, 4 runs (166 atoms): 541 to 1,932 s each on 16 vCPUs (AMD EPYC, Intel Xeon)."]}